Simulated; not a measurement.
{"formula": "(NH4)2CO3·H2O", "space_group": "Pnma", "property": "orbital make-up of the electronic states", "method": {"name": "r²SCAN+rVV10, with Löwdin's projections of the states", "program": "our DFT code", "known_error": "In our tests on 61 crystals, our DFT code and VASP agreed within 0.05 eV on a centre and 1 point on a share nine times in ten, but another choice of orbitals often changes a share by 10 to 60% of itself, and typically moves a centre by 0.1 eV, or by 0.3 for an early metal's d and 0.7 for a metal's p."}, "notes": ["Our DFT code projects the states on free atoms' orbitals, made orthogonal by Löwdin's method, and our own script averages over energy, so counts and shares are approximate.", "A shell's centre is the mean energy of the middle 80% of its filled states, over all its element's atoms, and its marks are the means around their 10% and 90% points. Its count includes its share of the bonds, so a formally empty shell has one too.", "What a shell has below the lowest energy that is counted, as in the 2s bands of N, O and F, is left out, so its count can be short.", "Energies are from the valence-band top, and states are counted down to −12 eV. A shell may have gaps between its marks, so its centre is a mean and needn't be a level. Weight in a distant band can pull a mark far out, and the centre too.", "The shares of the highest filled and the lowest empty state are means over any states that are degenerate with them. Those within 0.3 eV can differ, since a flatter band nearby can outweigh that state.", "The remaining notes are on the crystal's structure and ground state.", "In a crystal of molecules, the gap in r²SCAN+rVV10 was typically 35 to 45% narrower than by G₀W₀ in our tests."], "caution": "Some of these results are doubtful; see the notes after them.", "values": {"filled_shells": {"C 2p": {"electrons_per_atom": 1.4, "centre_eV": -5.53, "lower_mark_eV": -7.5, "upper_mark_eV": -4.9}, "H 1s": {"electrons_per_atom": 0.4, "centre_eV": -7.3, "lower_mark_eV": -8.2, "upper_mark_eV": -5.7}, "O 2p": {"electrons_per_atom": 4.9, "centre_eV": -3.04, "lower_mark_eV": -7.4, "upper_mark_eV": -0.7}, "N 2p": {"electrons_per_atom": 4.3, "centre_eV": -6.93, "lower_mark_eV": -7.9, "upper_mark_eV": -4.0}}, "shares_within_0.3_eV_of_the_valence_band_top_percent": {"O 2p": 94, "N 2p": 4, "H 1s": 1, "the rest": 1}, "shares_within_0.3_eV_of_the_conduction_band_bottom_percent": {"H 1s": 50, "O 2p": 1, "the rest": 48}, "shares_of_the_highest_filled_state_percent": {"O 2p": 94, "N 2p": 5, "the rest": 1}, "shares_of_the_lowest_empty_state_percent": {"H 1s": 51, "O 2p": 1, "the rest": 48}}, "structure": {"cell": {"a": 11.826, "b": 4.382, "c": 11.087}, "sites": [["C", "4c", 0.2019, 0.25, 0.1201], ["H", "4c", 0.3046, 0.25, 0.9211], ["H", "4c", 0.3576, 0.25, 0.2983], ["H", "4c", 0.4487, 0.25, 0.9055], ["H", "4c", 0.4897, 0.25, 0.3578], ["H", "8d", 0.1181, 0.5593, 0.9293], ["H", "8d", 0.1266, 0.0717, 0.584], ["H", "8d", 0.1323, 0.5568, 0.3067], ["O", "4c", 0.0914, 0.25, 0.5459], ["O", "4c", 0.1231, 0.25, 0.2], ["O", "4c", 0.1768, 0.25, 1.0069], ["O", "4c", 0.3066, 0.25, 0.1524], ["N", "4c", 0.3715, 0.25, 0.8603], ["N", "4c", 0.4033, 0.25, 0.379]], "relaxed_in": "r²SCAN+rVV10", "starting_structure": "a calculated one from the Materials Cloud three-dimensional crystals database, as copied in the data set Massive Atomic Diversity"}, "ground_state": {"method": "r²SCAN+rVV10", "program": "our DFT code", "energy_above_hull_meV_per_atom": 0, "magnetic_order": "none"}, "notes_on_the_results": {"notes": ["The rest of the states lies in shells that aren't named, such as most elements' outer s, or in no orbital, as between the atoms. At the conduction-band bottom it is so large that the named shells are a poor description."]}, "run_times": {"this_property": ["Our DFT code, r²SCAN+rVV10 single point with density of states (68 atoms, 54 k-points, 325-point k-mesh for the density of states): 56 s on 16 vCPUs (AMD EPYC)."]}}